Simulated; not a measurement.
{"title": "Diffusion of Bi through ordered TiAlN₂, by N vacancies", "series": ["Bi in conducting nitrides, on a non-metal's site", "Guests in ordered TiAlN₂, on the N site"], "method": "Plane-wave PAW DFT in our DFT code, in a neutral periodic cell of the ideal crystal, of fixed size, at 0 K, with no zero-point energy or spin–orbit coupling. The learned potential PET-OMat-S 1.0 proposed starting structures, and gives none of the values. r²SCAN relaxed them with quicker settings: a 2×2×2 k-mesh, a smearing of 0.2 eV, coarser grids, larger cores for a host's late metals, and plane waves that fade out around 390 eV. r²SCAN's energies are single points at those structures, on a 6×6×6 mesh (interpolated from a coarser one) with that cutoff at 510 eV and a search for lower electronic and magnetic states, and are extrapolated from a smearing of 0.1 eV to none. PBEsol, RPBE and optB86b-vdW gave single points on the coarse mesh, with spin only where r²SCAN has moments and with those structures stretched to each one's own lattice, and take r²SCAN's correction for the mesh.", "search": "The potential found 18 forms and tried 80 paths between them. r²SCAN then made 15 relaxations, screened the saddles that could matter by single points, and made 11 climbing-image elastic bands, from bent starts. No saddle's vibrations were calculated. The search allows one vacancy, within 5.1 Å of the guest, and at most one host atom on a wrong site, so it leaves out clusters of vacancies. This is diffusion through the perfect lattice, while in a real film grain boundaries are often much faster.", "definitions": "The migration barrier is the highest saddle of the lowest path found on which the guest can travel without end, over the defect's lowest form. The pair has to travel as a whole, so the vacancy must also get round the guest, or leave it and come back. A binding energy is positive where the two attract. The activation energies are the highest saddle over the lone guest on its site, with and without the cost of making the vacancy, and hold at low temperature while few guests are paired. But where a vacancy costs less than the binding energy, most guests on these sites are paired in equilibrium, so the one with equilibrium vacancies counts from the pair, and equals the migration barrier. Clusters aren't allowed for. A guest that prefers another sort of site has to pay that difference too. A removed host atom joins its own pure element (hexagonal close-packed Ti; face-centred cubic Al; N₂ gas), so energies for different sites aren't for one equilibrium. A relaxation volume is by how much the defect would swell the crystal at a fixed shape (which the bulk modulus also assumes), and directions are on the conventional cell's three axes.", "known_errors": "Against measurements, the main method's activation energies with equilibrium vacancies, taken at a pure element's chemical potential or midway between the two and not at these records' narrower limits, were 51% off on average (2.25 eV, and at worst 101% too high, for Mo in MoSi₂) for 10 cases in TiC, ZrC, NbC, NiAl, MoSi₂, TiSi₂, CoSi₂ and TiN, and 9 were too high. That misses our mark for the values. The other functionals erred alike. The cell's size and the search's limits explain a part. The rest, which wasn't tested, is probably that real samples are off stoichiometry, and diffuse by clusters of defects or along boundaries. So diffusion in a real film may be many decades faster. The barrier wasn't checked apart from the other terms. In tests, a final mesh 1.6 times as dense moved 9 barriers by 0.01 eV on average (0.4% of their size, and 0.03 eV at most), and 21 vacancies' formation energies by 0.03 eV on average (1.4% of their size, and 0.13 eV at most). Cells of twice the size moved 14 barriers by 0.09 eV on average (3.0% of their size, and 0.39 eV at most), and 12 vacancies' formation energies by 0.07 eV on average (2.3% of their size, and 0.29 eV at most). VASP in our DFT code's place moved 7 barriers by 0.01 eV on average (0.3% of their size, and 0.02 eV at most), and 4 vacancies' formation energies by 0.01 eV on average (0.3% of their size, and 0.02 eV at most). The search can miss a lower path or form. Of 53 routes that a test searched again, twice as hard and with other potentials, 4 ended with a saddle or a resting form over 0.1 eV lower, and 2 with one that much higher, by up to 23% of the barrier. Binding energies are less sure in proportion. The denser mesh moved 7 of them by 0.03 eV on average (9% of their size, and 0.06 eV at most), and the larger cells moved 10 by 0.04 eV (10%, and 0.14 eV at most).", "host": {"name": "ordered TiAlN₂", "structure": "rock salt with its two metals in the γ-LiFeO₂ order, as a model of the random alloy", "space_group": "I4_1/amd (141)", "r²SCAN lattice constants, Å": [4.155, 4.155, 8.316], "r²SCAN bulk modulus, GPa": 278, "supercell": "128 sites, at least 11.75 Å from their images", "formation energy, eV per atom": {"r²SCAN": -1.56, "PBEsol": -1.51, "RPBE": -1.14, "optB86b-vdW": -1.54}, "r²SCAN mean Bader charges, e": {"Ti": 1.85, "Al": 2.54, "N": -2.19}}, "values": {"migration barrier, eV": {"r²SCAN": 3.69, "PBEsol": 3.45, "RPBE": 3.2, "optB86b-vdW": 3.44}, "vacancy's formation energy, eV": {"against pure N": {"r²SCAN": 4.14, "PBEsol": 3.79, "RPBE": 3.1, "optB86b-vdW": 3.96}}, "activation energy with equilibrium vacancies, eV": {"against pure N": {"r²SCAN": 6.51, "PBEsol": 6.22, "RPBE": 5.2, "optB86b-vdW": 6.28}}, "binding energy of the lowest pair, eV": {"r²SCAN": 1.32, "PBEsol": 1.01, "RPBE": 1.1, "optB86b-vdW": 1.12}, "activation energy at a fixed concentration of vacancies, eV": {"r²SCAN": 2.37, "PBEsol": 2.43, "RPBE": 2.1, "optB86b-vdW": 2.32}, "r²SCAN binding energy of a pair 5.01 Å apart, partly with the quicker settings, eV": 0.05, "the path's highest hop that moves the guest": {"in which": "the guest moves 2.52 Å", "its top over the lowest pair, eV": {"r²SCAN": 2.83, "PBEsol": 2.39, "RPBE": 2.38, "optB86b-vdW": 2.51}}, "directions": "That barrier is for travel within the (0 0 1) plane or any equivalent. A vacancy that goes further than 5.1 Å from the guest wasn't tried, and might open more directions at that barrier.", "migration barrier in all three dimensions (an upper bound), eV": {"r²SCAN": 3.76, "PBEsol": 3.49, "RPBE": 3.26, "optB86b-vdW": 3.5}, "agreement": "r²SCAN, PBEsol, RPBE and optB86b-vdW put the migration barrier from 3.20 to 3.69 eV, a spread of 13% of r²SCAN's value."}, "rates": {"about": "Each is log₁₀ of a rate in s⁻¹, as ν exp(−E/kT) with that functional's energy. ν is 11 THz, the frequency in a sine-shaped well of the limiting hop's r²SCAN height, length and mass. That leaves out the entropy and the number of equivalent hops, which can add two or more decades, and an error of 0.1 eV is 0.75 decades at 400 °C.", "one pair's passages over the highest saddle": {"100 °C": {"r²SCAN": -36.8, "PBEsol": -33.5, "RPBE": -30.2, "optB86b-vdW": -33.4}, "400 °C": {"r²SCAN": -14.6, "PBEsol": -12.8, "RPBE": -10.9, "optB86b-vdW": -12.7}, "800 °C": {"r²SCAN": -4.3, "PBEsol": -3.2, "RPBE": -2.0, "optB86b-vdW": -3.1}}}, "the lowest form, in r²SCAN": {"form": "The guest is on a site of N, 0.46 Å from its centre. Empty site: N (2.4 Å from the guest).", "guest's nearest atoms' distances, Å": {"Al": [2.31, 2.34, 2.64], "Ti": [2.42, 2.49, 2.62, 2.93], "N": [2.87, 2.87, 2.97, 2.99]}, "guest's Bader charge, e": -1.69, "guest's Bader volume, Å³": 24.2, "guest's moment, μB": 0.01, "relaxation volume, Å³": 28.4, "atoms around the guest (x y z from it, Å)": "Al 0.39 -0.70 2.17; Al 0.35 2.22 -0.65; Ti -2.34 -0.37 -0.48; Ti 2.42 -0.40 -0.45; Ti 0.09 -0.34 -2.59; Al 0.08 -2.61 -0.37; N -2.21 1.75 -0.54; N -2.19 -0.42 1.82; Ti -1.86 1.62 1.58; N 2.30 1.80 -0.55; N 2.28 -0.43 1.88; N 0.11 -2.53 1.66; N 0.10 1.79 -2.46; Ti 2.02 1.67 1.63; N -2.03 -2.44 -0.48; N -2.00 -0.35 -2.58; N 2.19 -2.44 -0.47; N 0.09 -2.43 -2.34; N 2.17 -0.35 -2.58"}, "the highest saddle, in r²SCAN": {"on a hop in which": "an atom of N moves 2.91 Å", "that atom's nearest atoms' distances, Å": {"Al": [1.8, 1.8], "Ti": [1.97, 2.1]}, "guest's nearest atoms' distances, Å": {"Al": [2.38, 2.38, 2.54], "Ti": [2.38, 2.46, 2.47], "N": [2.74, 2.86, 2.95, 3.01, 3.03, 3.08]}, "guest's Bader charge, e": -1.41, "guest's Bader volume, Å³": 22.9, "guest's moment, μB": 0.0, "relaxation volume, Å³": 34.4, "atoms around the guest (x y z from it, Å)": "Al 0.43 -2.33 0.14; Al 0.29 0.46 2.32; Ti -2.33 0.42 -0.22; Ti 0.19 0.36 -2.43; Ti 2.46 0.26 -0.12; Al 0.19 2.54 -0.08; N -0.96 -2.35 -1.01; N 0.18 -2.04 2.00; N -2.04 0.27 2.12; N 2.32 -1.91 -0.16; N -1.96 0.26 -2.30; N 0.15 2.39 1.94; N -2.02 2.37 -0.18; N 2.27 0.25 2.16; N 0.14 2.36 -2.09; N 2.24 0.26 -2.28; N 2.26 2.34 -0.17; Ti -1.91 -1.78 1.99"}, "path": {"about": "Energies here are r²SCAN's with the quicker settings, over form A, which is the lowest with the final ones. These hops can be repeated without end, and each round advances the guest by 2.94 Å along [1 1 0] on average.", "forms": {"A": {"energy, eV": 0.0, "form": "The guest is on a site of N, 0.46 Å from its centre. Empty site: N (2.4 Å from the guest)."}, "B": {"energy, eV": 0.31, "form": "The guest is on a site of N, 0.36 Å from its centre. Empty site: N (2.6 Å from the guest)."}, "C": {"energy, eV": 0.91, "form": "The guest is on a site of N, 0.13 Å from its centre. Empty site: N (2.8 Å from the guest)."}, "D": {"energy, eV": 0.8, "form": "The guest is on a site of N, 0.23 Å from its centre. Empty site: N (2.7 Å from the guest)."}, "E": {"energy, eV": 1.26, "form": "The guest is on a site of N, 0.06 Å from its centre. Empty site: N (5.0 Å from the guest)."}, "F": {"energy, eV": 0.46, "form": "The guest is on a site of N, 0.25 Å from its centre. Empty site: N (3.9 Å from the guest)."}}, "hops": [{"from": "B", "to": "C", "in which": "the guest moves 2.48 Å", "top, eV": 2.61}, {"from": "C", "to": "D", "in which": "an atom of N moves 2.91 Å", "top, eV": 3.69}, {"from": "D", "to": "E", "in which": "an atom of N moves 2.67 Å", "top, eV": 2.77}, {"from": "E", "to": "F", "in which": "an atom of N moves 3.05 Å", "top, eV": 3.67}, {"from": "F", "to": "E", "in which": "an atom of N moves 3.05 Å", "top, eV": 3.67}, {"from": "E", "to": "D", "in which": "an atom of N moves 2.67 Å", "top, eV": 2.77}, {"from": "D", "to": "D", "in which": "the guest moves 2.52 Å", "top, eV": 2.87}, {"from": "D", "to": "C", "in which": "an atom of N moves 2.91 Å", "top, eV": 3.69}, {"from": "C", "to": "B", "in which": "the guest moves 2.48 Å", "top, eV": 2.61}]}, "run_times": ["r²SCAN relaxation of the perfect supercell, in our DFT code (128 atoms): 61 s on 16 vCPUs (AMD EPYC).", "r²SCAN single points at the full cutoff, on the fine mesh with a search for lower electronic states, and on the coarse mesh, in our DFT code, 2 runs (127 to 128 atoms): 960 to 1,826 s each on 16 vCPUs (AMD EPYC).", "single points in PBEsol, RPBE, optB86b-vdW, in our DFT code, 2 runs (127 to 128 atoms): 66 to 77 s each on 8 vCPUs (AMD EPYC).", "relaxations of a reference crystal or molecule in each functional, in our DFT code, 10 runs (1 to 8 atoms): 6 to 107 s each on 8 vCPUs (AMD EPYC, Intel Xeon).", "a search for forms and paths with the learned potential PET-OMat-S 1.0, which only proposes structures (127 atoms): 983 s on 8 vCPUs (AMD EPYC).", "a stretch of the search for the lowest path, which is many r²SCAN relaxations and elastic bands, in our DFT code (127 atoms): 192 s on one H100.", "r²SCAN single points at the full cutoff, on the fine mesh with a search for lower electronic states, and on the coarse mesh, in our DFT code, 6 runs (127 to 128 atoms): 44 to 85 s each on one H100.", "single points in PBEsol, RPBE, optB86b-vdW, in our DFT code, 2 runs (127 to 128 atoms): 12 to 48 s each on one H100.", "a search for single sites' forms with the learned potential PET-OMat-S 1.0, which only proposes structures, 2 runs (127 to 128 atoms): 59 to 343 s each on 4 vCPUs (Intel Xeon).", "r²SCAN relaxations of one site, in our DFT code, 2 runs (127 to 128 atoms): 97 to 102 s each on 8 vCPUs (AMD EPYC, AMD EPYC 9755)."]}